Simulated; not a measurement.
{"series": "Ions by the loss of OH from Mo(NtBu)ₙ(OH)2, in the gas", "what_changes": "the number of NtBu ligands, n", "about": "These values are gathered from the members' own records, and the series may have further members that aren't given here. A pair of members is compared in the methods that have both. The methods disagree on it if two put it in opposite orders, each by more than any stated margin, and it's otherwise too close to tell if one is within that margin. Signs are counted likewise. A percentage is null where the mean size is within the margin. Agreement between methods doesn't show that they're right.", "quantities": [{"quantity": "the threshold at 0 K of dissociative attachment, with the electron on what is lost, in eV", "methods_and_checks": ["A threshold is the least energy that an electron has to bring for the parts at rest, with no barrier or resonance calculated, and a negative one means that the step gives out energy. Single points in PySCF, in a triple-zeta basis with diffuse functions (quadruple zeta for CCSD(T)), on ωB97X-D3(BJ) structures, with a shared spin–orbit shift and, unless the value is vertical, zero-point energy. A member may never have been made. Each ion has the lowest form that any start reached. Other isomers weren't searched for, and may lie lower. Thresholds of attachment aren't checked against measurements."], "members": [{"member": "e⁻ + Mo(OH)2 → Mo(OH) + OH⁻", "ωB97M-V": 2.56, "PBE0-D3(BJ)": 2.58, "r²SCAN-D4": 2.58, "B2GP-PLYP-D3(BJ)": 2.6, "CCSD(T)": 2.55}, {"member": "e⁻ + Mo(NtBu)(OH)2 → Mo(NtBu)(OH) + OH⁻", "note": "The methods disagree on the spin of Mo(NtBu)(OH)2: the triplet is lower in PBE0-D3(BJ) and r²SCAN-D4, by up to 0.09 eV. The relaxed Mo(NtBu)(OH)2 is taken as the singlet in every method.", "ωB97M-V": 2.56, "PBE0-D3(BJ)": 2.4, "r²SCAN-D4": 2.49, "B2GP-PLYP-D3(BJ)": 2.64}, {"member": "e⁻ + Mo(NtBu)2(OH)2 → Mo(NtBu)2(OH) + OH⁻", "ωB97M-V": 2.58, "PBE0-D3(BJ)": 2.72, "r²SCAN-D4": 2.81, "B2GP-PLYP-D3(BJ)": 2.84}], "agreement": {"margin": 0.05, "all methods": {"on_each_member's_sign": {"agree": 3, "disagree": 0}, "on_each_pair's_order": {"agree": 0, "disagree": 0, "too_close_to_tell": 3}}, "PBE0-D3(BJ) against ωB97M-V": {"on_each_member's_sign": {"agree": 3, "disagree": 0}, "on_each_pair's_order": {"agree": 0, "disagree": 0, "too_close_to_tell": 3}, "mean_difference": 0.0, "mean_absolute_difference_as_percent_of_the_mean_size": 4.2, "mean_absolute_difference_in_changes_between_members_as_percent_of_their_mean_size": null}, "r²SCAN-D4 against ωB97M-V": {"on_each_member's_sign": {"agree": 3, "disagree": 0}, "on_each_pair's_order": {"agree": 0, "disagree": 0, "too_close_to_tell": 3}, "mean_difference": 0.06, "mean_absolute_difference_as_percent_of_the_mean_size": 4.2, "mean_absolute_difference_in_changes_between_members_as_percent_of_their_mean_size": null}, "B2GP-PLYP-D3(BJ) against ωB97M-V": {"on_each_member's_sign": {"agree": 3, "disagree": 0}, "on_each_pair's_order": {"agree": 0, "disagree": 0, "too_close_to_tell": 3}, "mean_difference": 0.127, "mean_absolute_difference_as_percent_of_the_mean_size": 4.9, "mean_absolute_difference_in_changes_between_members_as_percent_of_their_mean_size": null}}}, {"quantity": "the threshold at 0 K of dissociative ionisation, in eV", "methods_and_checks": ["A threshold is the least energy that an electron has to bring for the parts at rest, with no barrier or resonance calculated, and a negative one means that the step gives out energy. Single points in PySCF, in a triple-zeta basis with diffuse functions (quadruple zeta for CCSD(T)), on ωB97X-D3(BJ) structures, with a shared spin–orbit shift and, unless the value is vertical, zero-point energy. A member may never have been made. Each ion has the lowest form that any start reached. Other isomers weren't searched for, and may lie lower. The check that follows covers only the members that are marked as within it. On 16 measured thresholds of dissociative ionisation (of halomethanes, three hydrides and three carbonyls), ωB97M-V is off by a mean of 0.25 eV (2.1%), which passes the limit of 3% that was set beforehand, as do its trends."], "members": [{"member": "e⁻ + Mo(OH)2 → Mo(OH)⁺ + OH + 2 e⁻", "ωB97M-V": 11.66, "PBE0-D3(BJ)": 11.73, "r²SCAN-D4": 11.95, "B2GP-PLYP-D3(BJ)": 11.79, "CCSD(T)": 11.91}, {"member": "e⁻ + Mo(NtBu)(OH)2 → Mo(NtBu)(OH)⁺ + OH + 2 e⁻", "note": "The methods disagree on the spin of Mo(NtBu)(OH)2: the triplet is lower in PBE0-D3(BJ) and r²SCAN-D4, by up to 0.09 eV. The relaxed Mo(NtBu)(OH)2 is taken as the singlet in every method. In the reference determinant of B2GP-PLYP-D3(BJ), Mo(NtBu)(OH)⁺ is a mixture of spins (⟨S²⟩ is 2.24, against 2.00 for a pure triplet), which makes B2GP-PLYP-D3(BJ) less sure.", "ωB97M-V": 11.25, "PBE0-D3(BJ)": 10.96, "r²SCAN-D4": 11.02, "B2GP-PLYP-D3(BJ)": 11.36}, {"member": "e⁻ + Mo(NtBu)2(OH)2 → Mo(NtBu)2(OH)⁺ + OH + 2 e⁻", "ωB97M-V": 11.39, "PBE0-D3(BJ)": 11.24, "r²SCAN-D4": 11.28, "B2GP-PLYP-D3(BJ)": 11.2}], "agreement": {"margin": 0.05, "all methods": {"on_each_member's_sign": {"agree": 3, "disagree": 0}, "on_each_pair's_order": {"agree": 2, "disagree": 1}}, "PBE0-D3(BJ) against ωB97M-V": {"on_each_member's_sign": {"agree": 3, "disagree": 0}, "on_each_pair's_order": {"agree": 3, "disagree": 0}, "mean_difference": -0.123, "mean_absolute_difference_as_percent_of_the_mean_size": 1.5, "mean_absolute_difference_in_changes_between_members_as_percent_of_their_mean_size": 87.8}, "r²SCAN-D4 against ωB97M-V": {"on_each_member's_sign": {"agree": 3, "disagree": 0}, "on_each_pair's_order": {"agree": 3, "disagree": 0}, "mean_difference": -0.0167, "mean_absolute_difference_as_percent_of_the_mean_size": 1.8, "mean_absolute_difference_in_changes_between_members_as_percent_of_their_mean_size": 126.8}, "B2GP-PLYP-D3(BJ) against ωB97M-V": {"on_each_member's_sign": {"agree": 3, "disagree": 0}, "on_each_pair's_order": {"agree": 2, "disagree": 1}, "mean_difference": 0.0167, "mean_absolute_difference_as_percent_of_the_mean_size": 1.3, "mean_absolute_difference_in_changes_between_members_as_percent_of_their_mean_size": 78.0}}}, {"quantity": "the threshold at 0 K of dissociative attachment, with the electron on what remains, in eV", "methods_and_checks": ["A threshold is the least energy that an electron has to bring for the parts at rest, with no barrier or resonance calculated, and a negative one means that the step gives out energy. Single points in PySCF, in a triple-zeta basis with diffuse functions (quadruple zeta for CCSD(T)), on ωB97X-D3(BJ) structures, with a shared spin–orbit shift and, unless the value is vertical, zero-point energy. A member may never have been made. Each ion has the lowest form that any start reached. Other isomers weren't searched for, and may lie lower. Thresholds of attachment aren't checked against measurements."], "members": [{"member": "e⁻ + Mo(OH)2 → Mo(OH)⁻ + OH", "ωB97M-V": 3.53, "PBE0-D3(BJ)": 3.65, "r²SCAN-D4": 3.7, "B2GP-PLYP-D3(BJ)": 3.69, "CCSD(T)": 3.53}, {"member": "e⁻ + Mo(NtBu)(OH)2 → Mo(NtBu)(OH)⁻ + OH", "note": "The methods disagree on the spin of Mo(NtBu)(OH)2: the triplet is lower in PBE0-D3(BJ) and r²SCAN-D4, by up to 0.09 eV. The relaxed Mo(NtBu)(OH)2 is taken as the singlet in every method. In the reference determinant of B2GP-PLYP-D3(BJ), Mo(NtBu)(OH)⁻ is a mixture of spins (⟨S²⟩ is 2.21, against 2.00 for a pure triplet), which makes B2GP-PLYP-D3(BJ) less sure.", "ωB97M-V": 3.3, "PBE0-D3(BJ)": 3.34, "r²SCAN-D4": 3.54, "B2GP-PLYP-D3(BJ)": 3.49}, {"member": "e⁻ + Mo(NtBu)2(OH)2 → Mo(NtBu)2(OH)⁻ + OH", "ωB97M-V": 2.86, "PBE0-D3(BJ)": 3.11, "r²SCAN-D4": 3.27, "B2GP-PLYP-D3(BJ)": 3.27}], "agreement": {"margin": 0.05, "all methods": {"on_each_member's_sign": {"agree": 3, "disagree": 0}, "on_each_pair's_order": {"agree": 3, "disagree": 0}}, "PBE0-D3(BJ) against ωB97M-V": {"on_each_member's_sign": {"agree": 3, "disagree": 0}, "on_each_pair's_order": {"agree": 3, "disagree": 0}, "mean_difference": 0.137, "mean_absolute_difference_as_percent_of_the_mean_size": 4.2, "mean_absolute_difference_in_changes_between_members_as_percent_of_their_mean_size": 31.3}, "r²SCAN-D4 against ωB97M-V": {"on_each_member's_sign": {"agree": 3, "disagree": 0}, "on_each_pair's_order": {"agree": 3, "disagree": 0}, "mean_difference": 0.273, "mean_absolute_difference_as_percent_of_the_mean_size": 8.5, "mean_absolute_difference_in_changes_between_members_as_percent_of_their_mean_size": 35.8}, "B2GP-PLYP-D3(BJ) against ωB97M-V": {"on_each_member's_sign": {"agree": 3, "disagree": 0}, "on_each_pair's_order": {"agree": 3, "disagree": 0}, "mean_difference": 0.253, "mean_absolute_difference_as_percent_of_the_mean_size": 7.8, "mean_absolute_difference_in_changes_between_members_as_percent_of_their_mean_size": 37.3}}}]}